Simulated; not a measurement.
{"formula": "Mn2SnS6", "space_group": "C2/m", "property": "refractive index and optical absorption", "method": {"name": "r²SCAN+rVV10 by independent particles, moved to HSE06's gap, without excitons, local fields, phonons or spin–orbit coupling", "program": "dft", "known_error": "We have no test on magnets, and in our tests on 54 other crystals with direct gaps over 1.2 eV, it missed the refractive index measured below the gap by 3% on average."}, "notes": ["In a magnet one shift for all transitions is crude, and those within an ion's own shell, which colour many such crystals, are missing. Local fields would lower the index and the absorption most for light polarised perpendicular to its layers. In our tests on four layered semiconductors, that index less the one within the layers was 0.2 to 0.6 too high, so a large birefringence may be half the real one, and a small one many times too small or of the wrong sign.", "The onsets share the error of HSE06's gap. In our tests on 44 magnetic insulators of 3d metals, HSE06 missed the measured gap, mostly an edge of absorption, by 0.7 eV on average, and was usually too wide.", "The remaining notes are on the crystal's structure and ground state.", "Without a U, the gap in r²SCAN+rVV10 of a compound with moments on an open d shell can be several times too narrow.", "r²SCAN+rVV10 can choose the wrong magnetic order, or give one to a crystal that really has none."], "caution": "The crystal's structure or ground state is in some doubt; see the notes after the results.", "structure": {"cell": {"a": 13.09, "b": 3.481, "c": 8.176, "beta": 105.53}, "sites": [["Mn", "4i", 0.3286, 0, 0.6633], ["Sn", "2a", 0, 0, 0], ["S", "4i", 0.1499, 0, 0.5193], ["S", "4i", 0.1981, 0, 0.1547], ["S", "4i", 0.5156, 0, 0.784]], "relaxed_in": "r²SCAN+rVV10", "starting_structure": "a calculated one from the Alexandria database"}, "values": {"refractive_index_at_long_wavelengths": 3.43, "electronic_permittivity": 11.8, "refractive_index_at_589_nm": 4.19, "refractive_index_at_589_nm_by_polarisation": {"along b": 4.12, "at 37° from c": 3.74, "at 53° from a": 4.72}, "birefringence_at_long_wavelengths": 0.606, "birefringence_at_589_nm": 0.983, "abbe_number": null, "onset_of_direct_absorption_at_1_per_μm_eV": 1.4, "onset_above_band_gap_eV": 0.4, "onset_of_direct_absorption_at_10_per_μm_eV": 1.69, "direct_absorption_at_589_nm_per_μm": 35, "efficiency_of_an_ideal_solar_cell_0.5_μm_thick_by_direct_absorption_percent": 22.2}, "ground_state": {"method": "r²SCAN+rVV10", "program": "dft", "energy_above_hull_meV_per_atom": 28, "magnetic_order": "antiferromagnetic"}, "notes_on_the_results": {"notes": ["Every transition is moved up by 0.31 eV, which makes the least direct gap 1.22 eV, as in HSE06. The band gap in HSE06 is 1.00 eV, and without phonons nothing is absorbed between the two.", "The transition across r²SCAN+rVV10's least direct gap is forbidden or nearly so: its Kane energy 2|p|²/m is under 0.01 eV. The first transition at that point whose mean Kane energy is 1 eV or more lies 1.59 eV higher.", "Some polarisation reaches 1 per μm at 1.29 eV, and at 1.50 eV all of them do, a spread of 0.21 eV. The first polarisation lies at 9° from a and the last at 36° from a, 45° apart. In between, the strongest absorption falls back to 1.3 per μm, at 1.40 eV.", "Up to 8 eV, the mean ε₂, smoothed, has peaks of 14 at 2.3 eV and 6.2 at 6.8 eV.", "Light of 589 nm lies above the direct gap, so the index there is the real part of a complex one, which we haven't tested and which can change fast with the wavelength. The mean index doesn't rise from 656 nm to 486, where it is 4.38 and 3.43, so it has no Abbe number.", "Sunlight (AM1.5G) offers 48.2 mA/cm² above the band gap of 1.00 eV, of which a film 500 nm thick on a mirror, with no reflection at its front, absorbs 34.4 by direct transitions. With only the radiative loss of a perfect absorber with that gap, a film's efficiency would be 22.2%.", "The remaining notes are on the crystal's structure and ground state.", "The crystal's relaxation moved far from the starting structure."]}, "run_times": {"this_property": ["HSE06 single point with band energies (18 atoms, 24 k-points, bands at 8 k-points, spin-polarised): 71 s on 16 vCPUs (AMD EPYC).", "PBEsol+U single point, 6 runs (18 atoms, 12 k-points, spin-polarised): 6 to 14 s each on 4 vCPUs (AMD EPYC), summing to 58 s.", "PBEsol+U search for the lowest filling of the orbitals (18 atoms, 12 k-points, spin-polarised, light settings): 8 s on 4 vCPUs (AMD EPYC).", "HSE06 single point with band energies (18 atoms, 24 k-points, bands at 8 k-points, spin-polarised): 8.4 min on 16 vCPUs (AMD EPYC).", "r²SCAN+rVV10 single point with independent-particle optics, 2 runs (18 atoms, 144 k-points, spin-polarised): 78 s (1 k-point for the optics, 46 empty bands) and 14 min (90 empty bands) on 16 vCPUs (AMD EPYC).", "Together these used 6.6 vCPU-hours."]}}